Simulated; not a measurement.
{"formula": "Cs2IrOCl5", "space_group": "Cmcm", "property": "Bader charges", "method": {"name": "r²SCAN+rVV10, with Bader's analysis of the density", "program": "our DFT code", "known_error": "In our tests on over 100 crystals, our DFT code's and VASP's mean charges of an element differed by 0.01 e in the median, and by about 0.3 e at most, in perchlorates, where our DFT code's match a calculation with all the electrons."}, "notes": ["Sites are numbered by element in the order of the structure's list, and are given only where an element's atoms differ by 0.05 e or more.", "A Bader charge is not an oxidation state: in a salt it's usually smaller, and in an alloy it also counts how the atoms share the space.", "Our own script averages the atoms' charges, and gives any maximum of the density on a bond between two like atoms of a non-metal or metalloid to those atoms.", "The values leave out spin–orbit coupling.", "The remaining notes are on the crystal's structure and ground state.", "Without a U, the gap in r²SCAN+rVV10 of a compound with moments on an open d shell can be several times too narrow.", "The magnetic orders were compared without spin–orbit coupling, which is strong on Ir, and can change which is lowest.", "r²SCAN+rVV10 can choose the wrong magnetic order, or give one to a crystal that really has none."], "caution": "The crystal's structure or ground state is in some doubt; see the notes after the results.", "structure": {"cell": {"a": 7.086, "b": 16.304, "c": 8.526}, "sites": [["Cs", "4c", 0, 0.0316, 0.25], ["Cs", "4c", 0, 0.7255, 0.25], ["Ir", "4c", 0, 0.3896, 0.25], ["O", "4c", 0, 0.4987, 0.25], ["Cl", "4c", 0, 0.2419, 0.25], ["Cl", "16h", 0.2351, 0.3832, 0.0554]], "relaxed_in": "r²SCAN+rVV10", "starting_structure": "a calculated one from the Materials Project"}, "values": {"mean_charges_e": {"Cs": 0.88, "Ir": 1.51, "O": -0.57, "Cl": -0.54}, "charges_of_unlike_sites_e": {"Cl1": -0.6, "Cl2": -0.53}, "mean_basin_volumes_Å3": {"Cs": 35.3, "Ir": 13.5, "O": 17.6, "Cl": 28.9}}, "ground_state": {"method": "r²SCAN+rVV10", "program": "our DFT code", "energy_above_hull_meV_per_atom": 34, "magnetic_order": "antiferromagnetic"}, "notes_on_the_results": {"notes": ["The remaining notes are on the crystal's structure and ground state.", "By the formula's charges, its Ir has four 5d electrons, and in an octahedron spin–orbit coupling usually leaves such an ion with no moment (J = 0). So the real crystal may well have no moments on Ir, and no order of them. In our tests K₂OsBr₆ and Ba₂YIrO₆ kept their moments even with the coupling, though both are really non-magnetic (Warzanowski et al., doi:10.1103/PhysRevB.108.125120, 2023; and Hammerath et al., arXiv:1707.06027, 2017)."]}, "run_times": {"this_property": ["Our DFT code, r²SCAN+rVV10 single point with Bader charges (36 atoms, 72 k-points, spin-polarised): 1.9 min on 16 vCPUs (AMD EPYC)."]}}